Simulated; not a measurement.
{"formula": "Cs2SnF6", "space_group": "P-3m1", "property": "Bader charges", "method": {"name": "r²SCAN, with Bader's analysis of the density", "program": "our DFT code", "known_error": "In our tests on over 100 crystals, our DFT code's and VASP's mean charges of an element differed by 0.01 e in the median, and by about 0.3 e at most, in perchlorates, where our DFT code's match a calculation with all the electrons."}, "notes": ["A Bader charge is not an oxidation state: in a salt it's usually smaller, and in an alloy it also counts how the atoms share the space.", "Our own script averages the atoms' charges, and gives any maximum of the density on a bond between two like atoms of a non-metal or metalloid to those atoms.", "The values leave out spin–orbit coupling.", "The remaining notes are on the crystal's structure and ground state.", "The gap of a halide in r²SCAN is typically 25 to 35% too narrow, by our tests."], "caution": "The crystal's structure or ground state is in some doubt; see the notes after the results.", "values": {"mean_charges_e": {"Cs": 0.94, "Sn": 2.81, "F": -0.78}, "mean_basin_volumes_Å3": {"Cs": 33.6, "Sn": 9.3, "F": 16.1}}, "structure": {"cell": {"a": 6.328, "c": 4.998}, "sites": [["Cs", "2d", "1/3", "2/3", 0.3019], ["Sn", "1a", 0, 0, 0], ["F", "6i", 0.1504, 0.8496, 0.7809]], "relaxed_in": "r²SCAN", "starting_structure": "a calculated one from the Materials Project"}, "ground_state": {"method": "r²SCAN", "program": "our DFT code", "energy_above_hull_meV_per_atom": 0, "magnetic_order": "none"}, "notes_on_the_results": {"notes": ["The remaining notes are on the crystal's structure and ground state.", "Learned potentials relaxed some other structures of this formula and put them higher, and DFT didn't calculate them, so one may still be lower."]}, "run_times": {"this_property": ["Our DFT code, r²SCAN single point with Bader charges (9 atoms, 243 k-points): 8 s on 4 vCPUs (AMD EPYC)."]}}